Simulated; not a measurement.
{"formula": "Y3MnGa12", "space_group": "P4/mmm", "property": "plasma frequency and Fermi velocity", "method": {"name": "r²SCAN", "program": "The DFT code and BoltzTraP2 26.3.1", "known_error": "In our tests on 28 metals, its plasma frequencies missed the measured ones by 13% in the median and were mostly too high, most of all in the magnets Fe and FeSn, at 1.7 and 2.6 times the measured."}, "notes": ["BoltzTraP2 interpolated the bands from 1224 irreducible k-points. The sums over the Fermi surface are at 300 K, without spin–orbit coupling. The plasma frequency is Drude's, unscreened. All electrons are taken to have one mean free path λ, which isn't calculated. Correlations that make electrons heavier are left out.", "These are the figures of the magnetic order that is given, and can change much with that order.", "The remaining notes are on the crystal's structure and ground state.", "r²SCAN can give a metal moments that are too large, or that the real one lacks, and can choose the wrong order."], "structure": {"cell": {"a": 4.191, "c": 16.671}, "sites": [["Y", "1a", 0, 0, 0], ["Y", "2g", 0, 0, 0.2606], ["Mn", "1b", 0, 0, 0.5], ["Ga", "1c", 0.5, 0.5, 0], ["Ga", "1d", 0.5, 0.5, 0.5], ["Ga", "2h", 0.5, 0.5, 0.2489], ["Ga", "4i", 0, 0.5, 0.1297], ["Ga", "4i", 0, 0.5, 0.3914]], "relaxed_in": "r²SCAN", "starting_structure": "a calculated one from the Alexandria database"}, "values": {"plasma_frequency_eV": 5.32, "rms_fermi_velocity_1e5_m_per_s": 7.25, "resistivity_times_mean_free_path_1e-16_ohm_m2": 13.8, "lowest_plasma_frequency_eV": 4.7, "highest_plasma_frequency_eV": 5.6, "resistivity_times_mean_free_path_along_best_axis_1e-16_ohm_m2": 12.6, "resistivity_times_mean_free_path_along_worst_axis_1e-16_ohm_m2": 16.9, "spin_polarisation_of_current_percent": -9}, "ground_state": {"method": "r²SCAN", "program": "dft", "energy_above_hull_meV_per_atom": 73, "magnetic_order": "ferromagnetic"}, "notes_on_the_results": {"notes": ["The plasma frequency is 5.60 eV in the ab plane and 4.70 along c, with a root mean square of 5.32.", "The resistivity times λ is 12.6 × 10⁻¹⁶ Ω m² in the ab plane and 16.9 along c, with a harmonic mean of 13.8.", "The mean plasma frequency is 3.58 eV for the majority spin and 3.93 eV for the minority spin, which add in squares. In these sums the two spins have 0.17 and 0.21 states per eV and atom, with root-mean-square velocities of 7.30 and 7.22 × 10⁵ m/s. With one relaxation time, the current's spin polarisation is 9%, in favour of the minority spin."]}, "run_times": {"this_property": ["r²SCAN single point with band energies, 10 runs (16 atoms, 288 k-points, spin-polarised): from 27 s (bands at 40 k-points) to 3.7 min (bands at 320 k-points) on 16 vCPUs, summing to 16 min.", "BoltzTraP2, band interpolation and Boltzmann transport, 5 runs (16 atoms, 16 bands): from 7 s (40 irreducible k-points) to 23 s (1,224 irreducible k-points) on 4 vCPUs (Intel Xeon), summing to 69 s.", "Together these used 4.4 vCPU-hours."]}}